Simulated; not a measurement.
{"film": "amorphous In–Ga–Zn oxide (In:Ga:Zn = 1:3:6)", "defect": "an oxygen vacancy", "method": "Plane-wave PAW DFT in VASP 6.6.1, with the potentials In_d, Ga_d_GW, Zn, O and H, at 450 eV, in a periodic amorphous cell of about 72 metal atoms, made self-consistent at the one k-point (¼, ¼, ¼). Each run begins with a rough one in PBEsol, which in a charged cell gives a BRMIX warning, as it starts from neutral atoms. Every run is a single point at a structure that r²SCAN relaxed in our DFT code, in a cell that a learned potential had quenched. A defect's structure is a minimum from a search about one site. It needn't be the lowest there, nor its charge the stable one. The cell has one defect for about 100 O, and a uniform background cancels any charge. Its O are matched to the perfect film's by the least movement, which also names any vacant site, and a distance from the defect is from the nearest of that site and its H. The O K edge is the absorption of X-rays by one O's 1s electron, in the dipole approximation, as the mean of three polarisations. The cell is made self-consistent, without spin, with a whole 1s electron or half of one taken from that O and from the cell, in the meta-GGA r²SCAN or LAK. With that density held, the empty levels are found at four special k-points. A line's energy is its level, plus the cost in total energy of the whole hole in the same functional, plus one constant for each method, which puts crystalline ZnO's highest peak at 537.6 eV, the median of seven published spectra, which span 1.1 eV. Lines are Gaussians, 1 eV wide at half height, and there are no vibrations or excitations of a second electron. Everything is for 528 to 548 eV. The edge is where the cross-section first reaches 0.25 Mb, the mean energy is weighted by it, and a peak is a maximum that stands out by 3% of the highest. An initial-state shift is the depth of r²SCAN's 1s level with no hole, less the mean in the perfect cell. For that, the levels of the half of the atoms that lie furthest from the defect are aligned with the perfect cell's. The O is the hydroxyl's, or at a vacancy the one within 4 Å whose level the vacancy changes most, up or down. It's compared with the O at the same site of the perfect film. A film's spectrum would be the mean over all its O. The initial-state shifts aren't corrected for the charged defect's periodic images or background. In, Ga and Zn count as bonded to O within 2.65, 2.35 and 2.5 Å, and to H within 2.45, 2.2 and 2.25, and H to O within 1.3.", "film's_making": "The film is modelled by 8 cubic, periodic and stoichiometric cells of 154 atoms, with no surface and no hydrogen of their own. A learned potential cooled each from a melt, at 10 K/ps from 1,900 to 700 K, at no pressure. r²SCAN relaxed the cells to zero pressure, though a cube keeps a shear stress of about 1 GPa, and aged them: it put a vacancy (neutral, and +2) or a proton at each O, or a hydride beside each metal atom, relaxed, undid that and relaxed again, and kept any form that was over 0.04 eV lower with no O–O or metal–metal bond. A wider search can still find lower ones. A sputtered or ALD film isn't made so, and its structure may differ.", "known_errors": "At three sites in r²SCAN with a whole hole, a 3×3×3 mesh in place of the four k-points changed the cross-section by 1% on average, and moved the edge and peaks by at most 0.1 eV, though a faint peak can come or go. No larger cell was tried, and no second code has repeated a spectrum.", "lab_check": "Six measured peaks of crystalline β-Ga₂O₃, In₂O₃ and Mg(OH)₂ were compared with our nearest ones. On the scale that we had fixed beforehand, from the highest peaks of ZnO and MgO, r²SCAN's with a whole hole were 1.0 eV off on average, or 30% of the peaks' spacing, which misses our bar of 15%. That matched different peaks of MgO, so after seeing the spectra we set the scale here on ZnO alone. On it the miss is 0.5 eV (15%) with a whole hole in either functional, which is no fresh test. Half a hole does as well on the oxides, but gives no separate first peak in the hydroxide. The heights weren't checked, and we found no measured spectrum of a film like these or of a defect.", "series": "O K edges: oxygen vacancies in amorphous In–Ga–Zn oxide (In:Ga:Zn = 1:3:6)", "cell": {"name": "cell 2, site 124, from a later search", "atoms_with_no_defect": "In7 Ga21 Zn42 O84", "side_Å": 12.38, "film's_density_g/cm³": 5.44}, "charge": "+2", "metals_about_the_vacant_site_in_the_perfect_film": "GaZn2", "atoms_within_4_Å_of_the_defect_or_described_below,_by_their_numbers_in_this_cell,_xyz_in_Å": "the vacant site: 0.00 0.00 0.00; Zn 49: -0.01 2.32 -0.29; Zn 57: -2.32 0.08 -0.64; O 139: 1.31 1.57 -1.44; Ga 24: 1.23 -0.99 2.00; O 130: -1.87 1.86 -0.11; O 116: -1.10 0.50 -2.45; O 145: -1.01 -2.19 -1.36; O 93: -0.38 -1.84 2.12; O 98: 2.18 -1.80 0.69; Zn 48: -1.43 -2.50 0.55; Ga 8: -0.41 -1.20 -2.72; O 101: -2.68 -1.08 0.86; O 129: 1.54 0.70 2.60; O 99: 1.43 -1.27 -2.72; O 117: 0.06 3.03 1.58; Zn 61: -1.86 2.36 1.79; Zn 41: 2.18 2.25 1.58; In 1: 2.53 -2.26 -1.27; Zn 54: -2.09 -1.02 2.88; O 86: -1.68 0.99 3.26; In 6: 0.26 2.07 -3.21; Ga 23: 3.05 2.08 -1.10; O 92: 3.74 1.18 0.30", "about_this_form": ["A wider search in r²SCAN has since found a lower form at this site and charge."], "O": "atom 130", "is": "the most changed O within 4 Å", "neighbours_(and_how_many_O_each_metal_has)": "Zn at 1.92 Å (4 O), Zn at 1.92 Å (4 O), Zn at 1.96 Å (4 O), In at 2.15 Å (6 O)", "from_the_defect_Å": 2.64, "in_the_perfect_film": "Zn at 1.94 Å (4 O), Zn at 1.95 Å (5 O), Zn at 1.97 Å (4 O), In at 2.08 Å (6 O)", "moved_from_there_Å": 0.13, "initial-state_shift_in_r²SCAN_eV": 0.25, "of_which_the_change_from_the_perfect_film_eV": 0.62, "absorption_in_the_perfect_film": {"cross-section_in_Mb_at_every_0.5_eV_from_528_eV": {"r²SCAN, whole hole": "0.00 0.00 0.00 0.00 0.00 0.01 0.03 0.07 0.15 0.28 0.43 0.54 0.65 0.77 0.92 1.01 1.02 0.95 0.82 0.71 0.73 0.87 1.02 0.97 0.82 0.67 0.60 0.60 0.51 0.41 0.36 0.34 0.32 0.29 0.26 0.23 0.23 0.25 0.28 0.30 0.30", "r²SCAN, half a hole": "0.00 0.00 0.00 0.00 0.01 0.03 0.06 0.12 0.21 0.31 0.39 0.47 0.55 0.67 0.86 0.99 1.04 1.00 0.87 0.78 0.81 1.03 1.21 1.23 1.07 0.92 0.89 0.81 0.69 0.59 0.52 0.47 0.40 0.36 0.31 0.28 0.29 0.31 0.33 0.34 0.33", "LAK, whole hole": "0.00 0.00 0.00 0.00 0.00 0.01 0.03 0.08 0.16 0.29 0.42 0.54 0.65 0.78 0.92 0.99 1.00 0.91 0.76 0.68 0.71 0.84 0.96 0.92 0.79 0.64 0.58 0.58 0.50 0.40 0.35 0.33 0.32 0.28 0.25 0.23 0.23 0.25 0.27 0.29 0.30"}, "peaks_in_eV_(and_Mb)": {"r²SCAN, whole hole": "535.8 (1.03), 539.1 (1.03)", "r²SCAN, half a hole": "536.0 (1.05), 539.3 (1.24)", "LAK, whole hole": "535.7 (1.01), 539.1 (0.97)"}, "edge_eV": {"r²SCAN, whole hole": 532.39, "r²SCAN, half a hole": 532.21, "LAK, whole hole": 532.36}, "mean_energy_eV": {"r²SCAN, whole hole": 538.7, "r²SCAN, half a hole": 539.08, "LAK, whole hole": 538.66}}, "absorption_with_the_defect": {"cross-section_in_Mb_at_every_0.5_eV_from_528_eV": {"r²SCAN, whole hole": "0.00 0.00 0.00 0.00 0.00 0.00 0.02 0.06 0.18 0.40 0.63 0.68 0.62 0.59 0.70 0.84 0.98 1.05 0.99 0.95 0.86 0.78 0.85 0.86 0.71 0.60 0.57 0.56 0.49 0.41 0.35 0.33 0.33 0.31 0.27 0.26 0.29 0.31 0.31 0.30 0.31", "r²SCAN, half a hole": "0.00 0.00 0.00 0.00 0.00 0.02 0.05 0.12 0.25 0.44 0.58 0.60 0.54 0.57 0.70 0.82 0.93 1.02 1.04 1.04 0.99 1.02 1.13 1.07 0.92 0.83 0.83 0.78 0.64 0.52 0.47 0.46 0.42 0.35 0.33 0.34 0.36 0.37 0.35 0.35 0.34", "LAK, whole hole": "0.00 0.00 0.00 0.00 0.00 0.01 0.03 0.09 0.24 0.47 0.63 0.63 0.57 0.57 0.69 0.84 1.00 1.03 0.94 0.88 0.78 0.75 0.82 0.81 0.68 0.58 0.55 0.54 0.47 0.39 0.34 0.32 0.33 0.30 0.26 0.26 0.29 0.31 0.29 0.29 0.29"}, "peaks_in_eV_(and_Mb)": {"r²SCAN, whole hole": "533.4 (0.68), 536.4 (1.05), 539.3 (0.88)", "r²SCAN, half a hole": "533.3 (0.61), 537.3 (1.04), 539.1 (1.13)", "LAK, whole hole": "533.2 (0.64), 536.3 (1.04), 539.2 (0.84)"}, "edge_eV": {"r²SCAN, whole hole": 532.19, "r²SCAN, half a hole": 531.99, "LAK, whole hole": 532.03}, "mean_energy_eV": {"r²SCAN, whole hole": 538.69, "r²SCAN, half a hole": 539.03, "LAK, whole hole": 538.62}}, "change_from_the_perfect_film_eV": {"edge": {"r²SCAN, whole hole": -0.21, "r²SCAN, half a hole": -0.22, "LAK, whole hole": -0.33}, "mean energy": {"r²SCAN, whole hole": -0.02, "r²SCAN, half a hole": -0.05, "LAK, whole hole": -0.04}}, "run_times": ["r²SCAN ground state, with core levels and field gradients, in VASP, 2 runs (153 to 154 atoms): 357 to 946 s each on 16 vCPUs (AMD EPYC, Intel Xeon).", "r²SCAN single point with a core hole, and its absorption at that density, in VASP, 2 runs (153 to 154 atoms): 1,283 to 1,563 s each on 16 vCPUs (AMD EPYC, Intel Xeon).", "r²SCAN single point with half a core hole, and its absorption at that density, in VASP, 2 runs (153 to 154 atoms): 1,331 to 1,872 s each on 16 vCPUs (AMD EPYC).", "LAK single point with a core hole, and its absorption at that density, in VASP, 2 runs (153 to 154 atoms): 1,622 to 1,712 s each on 16 vCPUs (AMD EPYC, Intel Xeon).", "LAK ground state, with core levels and field gradients, in VASP, 2 runs (153 to 154 atoms): 559 to 586 s each on 16 vCPUs (AMD EPYC)."]}